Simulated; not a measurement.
{"material": "amorphous La₂Si₂O₇", "defect": "Pt in place of Si", "method": "These results are calculated by density functional theory, in the hybrid HSE06 unless a key names another functional. The film is modelled by 6 periodic cells, with no surface, which were chosen from 8 for a low energy, a wide gap and few dangling bonds. First the learned potential PET-MAD-S 1.6 quenched them from the melt at about 70 K/ps, with springs to keep hot anions from pairing. r²SCAN then aged each by keeping whichever of over 100 local disturbances lowered it, and r²SCAN+rVV10 relaxed it to zero stress. Plain r²SCAN then relaxed its atoms once more. Each site is a random Si atom of a cell. The film only relaxes about the defect, and isn't melted or annealed with it, so an impurity that was there during growth may be bonded otherwise. Our plane-wave PAW DFT code relaxed each charge at fixed volume and spin, first in r²SCAN (500 eV) from distorted starts and from the neighbouring charges' structures, and then in HSE06 (450 eV) from the best of those, at Γ. Spin–orbit coupling and zero-point motion are left out. Charged cells have Kumagai and Oba's correction, and vertical levels that of Gake et al., both in our own code, with the film's dielectric constants from perturbation theory in r²SCAN, at Γ in one to three of its cells.", "known_error": "In our tests, mostly on vacancies, H and main-group guests in oxides and nitrides, a site's thermodynamic level in HSE06 moved by 0.05 eV in VASP at the same structures (root mean square), by 0.2 in a cell four times as large, and by 0.2 with 60% more starts, which moved a mean of six sites by 0.1. Most hardly moved, and a few by 1 eV or more. Those starts moved HSE06's vertical levels by 0.4 eV, and formation energies in both HSE06 and r²SCAN by 0.2, apart from two sites in Si₃N₄. Where we compared them, HSE06's gaps of such cells lay from about 1.5 eV under measured ones (SiO₂ and AlN) to about 1 over (Nb₂O₅), so whether a level near an edge is in a real film's gap isn't settled.", "check_against_measurements": "In HSE06, eleven vertical levels in amorphous oxides were 0.9 eV from measured absorption, photoemission and detrapping energies (root mean square), which misses our bar of 0.6, though an absorption also has the attraction that these leave out. The error in a change was 1.2 eV, against 2.1 for predicting none. HSE06's thermodynamic levels in two silicate glasses failed against redox potentials in melts: under 80% of pairs were in order, and changes were worse than predicting none. A melt compensates each charge and these cells don't, and the errors follow the defect's charge, by about 1 eV for each unit.", "definitions": "A level is the Fermi level at which two relaxed charges are equal in energy, whatever barrier lies between them. A vertical level keeps the atoms of its first charge, and has no attraction between electron and hole. Each method's edges are its own highest filled and lowest empty levels of the same cell with nothing added. They can be tail states, and they and the film's own traps can lie on the miscoordinated atoms that a fast quench leaves. U is the level at which a charge gains an electron less that at which it loses one. It is given only at sites where every carrier is on or beside the defect, and the spin on the Pt changes in both steps with no bond between anions made or broken, so its mean needn't be the difference of the mean levels. A carrier counts as spread if under about half of it lies in a sphere of 15 atoms' volume. So small a cell can't hold a shallow, hydrogen-like state. A state with no unpaired electron is spin-restricted. Each method has its own state of each charge, which is the lowest that it found, except that one with a spread carrier has to be 0.7 eV lower to count, and one with a carrier trapped elsewhere 0.5 eV. Charges that weren't tried can be lower, as the film itself can trap further carriers. A bond is any contact within 0.45 Å of the covalent radii's sum that no third atom bridges at over 80°. Formation energies have the Fermi level at the method's own valence edge, and exchange atoms with fcc Pt and Si. They leave out what the glass itself gained, where undoing the defect shows a gain. If the Pt held all the change, its formal valence would be the charge plus 4. An atom's spin or share is that in its Voronoi cell.", "charges_tried": ["+1", "0", "−1", "−2", "−3", "−4"], "site": "1 of 6", "place_angstrom": [10.71, 2.8, 3.18], "bonds_of_the_Si_that_was_there_in_r2scan": "O at 1.59, O at 1.63, O at 1.64, O at 1.65 Å", "the_host_cells_atoms_by_number_of_bonds_in_r2scan": {"La": {"6": 1, "7": 9, "8": 8, "9": 2}, "O": {"2": 4, "3": 41, "4": 25}, "Si": {"4": 20}}, "structure_before_relaxing_made_from_the_r2scan_host": {"lattice_angstrom": [[11.653, -0.298, -0.091], [-0.302, 11.568, 0.179], [-0.093, 0.178, 11.72]], "positions_angstrom": {"La1": [3.05, 7.36, 1.51], "La2": [6.47, 0.7, 4.07], "La3": [3.47, 11.09, 6.94], "La4": [6.36, 5.7, 11.92], "La5": [8.95, 8.42, 9.09], "La6": [4.01, 3.7, 6.88], "La7": [3.03, 3.12, 10.58], "La8": [7.84, 4.84, 3.77], "La9": [9.63, 1.43, 6.59], "La10": [5.71, 7.01, 6.27], "La11": [9.17, 8.69, 0.76], "La12": [8.57, 8.97, 4.64], "La13": [1.83, 1.69, 4.44], "La14": [5.5, 8.92, 10.52], "La15": [0.8, 5.25, 5.15], "La16": [1.0, 9.19, 10.08], "La17": [8.25, 2.03, 0.75], "La18": [0.55, 9.43, 4.1], "La19": [9.4, 4.16, 9.6], "La20": [11.39, 0.55, 10.9], "O21": [3.84, 5.47, 2.42], "O22": [8.76, 4.33, 6.16], "O23": [4.44, 1.96, 8.68], "O24": [2.73, 4.1, 4.5], "O25": [10.22, 10.45, 3.8], "O26": [8.05, 2.73, 8.0], "O27": [0.82, 5.03, 11.79], "O28": [10.61, 6.12, 10.33], "O29": [3.31, 9.56, 11.32], "O30": [4.71, 10.83, 9.09], "O31": [1.0, 10.98, 5.93], "O32": [3.72, 4.87, 9.14], "O33": [5.69, 11.17, 6.44], "O34": [7.97, -0.02, 8.05], "O35": [0.23, 3.85, 2.39], "O36": [10.78, 2.97, 7.98], "O37": [6.52, 0.99, 10.16], "O38": [7.56, 9.22, 2.39], "O39": [1.23, 7.6, 6.42], "O40": [7.45, 6.61, 2.19], "O41": [8.63, 6.14, 8.18], "O42": [8.06, 11.12, 5.7], "O43": [10.46, 9.49, 10.63], "O44": [6.14, 7.95, 4.11], "O45": [10.28, 7.98, 2.83], "O46": [1.17, 2.32, 9.37], "O47": [5.41, 7.98, 1.34], "O48": [3.39, 6.13, 6.46], "O49": [8.51, 0.49, 2.81], "O50": [10.4, 10.99, 7.6], "O51": [1.55, 3.96, 7.16], "O52": [1.65, 11.4, 3.25], "O53": [1.45, 2.31, 0.5], "O54": [10.66, 6.03, 1.2], "O55": [1.34, 11.13, 11.65], "O56": [3.66, 11.09, 1.59], "O57": [4.09, 11.18, 4.22], "O58": [7.81, 4.11, 11.17], "O59": [0.66, 1.55, 6.87], "O60": [7.17, 2.53, 5.49], "O61": [6.12, 1.41, 1.72], "O62": [10.69, 6.03, 6.61], "O63": [3.95, 0.71, 10.83], "O64": [10.16, -0.5, 1.01], "O65": [0.85, 6.93, 3.27], "O66": [4.82, 3.41, 0.33], "O67": [7.3, 9.07, 7.2], "O68": [8.18, 6.73, 5.61], "O69": [11.04, 1.25, 2.76], "O70": [9.22, 3.16, 2.77], "O71": [10.53, 2.89, 11.73], "O72": [5.28, 4.91, 4.62], "O73": [1.35, 10.97, 8.48], "O74": [6.67, 3.88, 2.0], "O75": [4.08, 6.75, 11.0], "O76": [11.21, 8.07, 8.29], "O77": [10.62, 8.46, 5.73], "O78": [5.19, 7.18, 8.74], "O79": [3.65, 8.7, 6.68], "O80": [7.6, 7.63, 10.94], "O81": [2.58, 7.3, 8.74], "O82": [3.49, 1.66, 5.88], "O83": [9.09, 1.1, 10.24], "O84": [4.41, 2.93, 3.01], "O85": [7.55, 10.25, 10.46], "O86": [6.26, 4.59, 7.09], "O87": [11.2, 2.86, 4.73], "O88": [2.76, 9.1, 3.09], "O89": [10.27, 5.47, 3.82], "O90": [0.98, 7.61, 11.83], "Si91": [9.04, 5.86, 6.67], "Si92": [5.41, 2.85, 1.72], "Si93": [0.38, 3.47, 0.78], "Si94": [0.31, 11.45, 7.35], "Si95": [5.01, 0.74, 9.56], "Si96": [6.53, 7.95, 2.53], "Si97": [10.01, -0.03, 2.56], "Si98": [7.11, 10.66, 6.96], "Si99": [7.39, 3.51, 6.77], "Si100": [7.89, 0.19, 9.69], "Si101": [11.33, 7.54, 6.81], "Si102": [3.9, 6.44, 9.42], "Si103": [0.68, 2.85, 7.93], "Si104": [2.75, 7.46, 7.09], "Si105": [-0.1, 6.41, 11.7], "Si106": [10.93, 6.48, 2.76], "Si107": [3.11, 10.69, 3.06], "Si108": [4.08, 4.46, 3.64], "Si109": [2.93, 11.05, 11.85], "Pt110": [10.71, 2.8, 3.18]}}, "gap_in_hse06_ev": 6.17, "gap_in_r2scan_ev": 4.92, "levels": [{"charges": "+1/0", "above_valence_edge_in_hse06_ev": 1.4, "below_conduction_edge_in_hse06_ev": 4.77, "above_valence_edge_in_r2scan_ev": 0.83, "notes_on_hse06": ["Here the spin changes on the atoms beside the Pt, and hardly on the Pt itself."]}, {"charges": "0/−1", "above_valence_edge_in_hse06_ev": 3.04, "below_conduction_edge_in_hse06_ev": 3.13, "above_valence_edge_in_r2scan_ev": 2.28}, {"charges": "−1/−2", "above_valence_edge_in_hse06_ev": 2.84, "below_conduction_edge_in_hse06_ev": 3.32, "above_valence_edge_in_r2scan_ev": 2.22}, {"charges": "−2/−3", "above_valence_edge_in_hse06_ev": 3.9, "below_conduction_edge_in_hse06_ev": 2.27, "above_valence_edge_in_r2scan_ev": 3.11}, {"charges": "−3/−4", "above_valence_edge_in_hse06_ev": 3.43, "below_conduction_edge_in_hse06_ev": 2.73, "above_valence_edge_in_r2scan_ev": 2.67}, {"charges": "0/−2", "above_valence_edge_in_hse06_ev": 2.94, "below_conduction_edge_in_hse06_ev": 3.23, "above_valence_edge_in_r2scan_ev": 2.25}, {"charges": "−2/−4", "above_valence_edge_in_hse06_ev": 3.66, "below_conduction_edge_in_hse06_ev": 2.5, "above_valence_edge_in_r2scan_ev": 2.89}], "vertical_levels": [{"from_charge": "+1", "to_charge": "0", "above_valence_edge_in_hse06_ev": 2.91, "below_conduction_edge_in_hse06_ev": 3.26}, {"from_charge": "0", "to_charge": "+1", "above_valence_edge_in_hse06_ev": 0.15, "below_conduction_edge_in_hse06_ev": 6.01}, {"from_charge": "0", "to_charge": "−1", "above_valence_edge_in_hse06_ev": 5.53, "below_conduction_edge_in_hse06_ev": 0.64}, {"from_charge": "−1", "to_charge": "0", "above_valence_edge_in_hse06_ev": 0.76, "below_conduction_edge_in_hse06_ev": 5.4}, {"from_charge": "−1", "to_charge": "−2", "above_valence_edge_in_hse06_ev": 4.44, "below_conduction_edge_in_hse06_ev": 1.72}, {"from_charge": "−2", "to_charge": "−1", "above_valence_edge_in_hse06_ev": 1.17, "below_conduction_edge_in_hse06_ev": 4.99}, {"from_charge": "−2", "to_charge": "−3", "above_valence_edge_in_hse06_ev": 6.74, "below_conduction_edge_in_hse06_ev": -0.57, "notes_on_hse06": ["Here it lies within the conduction band."]}, {"from_charge": "−3", "to_charge": "−2", "above_valence_edge_in_hse06_ev": 1.5, "below_conduction_edge_in_hse06_ev": 4.66}, {"from_charge": "−3", "to_charge": "−4", "above_valence_edge_in_hse06_ev": 4.57, "below_conduction_edge_in_hse06_ev": 1.59}, {"from_charge": "−4", "to_charge": "−3", "above_valence_edge_in_hse06_ev": 2.29, "below_conduction_edge_in_hse06_ev": 3.87}], "u_by_charge_in_hse06_ev": {"−1": -0.2, "−2": 1.05, "−3": -0.46}, "states_in_hse06": [{"charge": "+1", "unpaired_electrons": 1, "carriers": "on or beside the defect", "lowest_of_the_charges_tried_at_fermi_levels": "below 1.40 eV", "formation_energy_in_r2scan_ev": 7.49, "correction_included_in_hse06_ev": 0.24, "bonds_of_the_added_Pt": "O at 1.92, O at 1.94, O at 1.95, O at 2.00, O at 2.05, O at 2.10 Å", "atoms_with_most_spin": [{"atom": "O70", "spin": 0.7, "from_the_added_atom_angstrom": 1.9, "bonds": "Pt at 1.92, La at 2.59, La at 2.85, La at 3.07 Å"}, {"atom": "O49", "spin": 0.14, "from_the_added_atom_angstrom": 3.2, "bonds": "Si at 1.63, La at 2.51, La at 2.51 Å"}, {"atom": "Pt110", "spin": 0.12}], "unpaired_electrons_tried_in_either_method": [1, 3, 5], "starts": {"HSE06": 3, "r²SCAN": 14}, "largest_force_ev_per_angstrom": 0.019, "relaxed_positions_of_atoms_that_moved_over_0.15_angstrom": {"La2": [6.4, 0.85, 4.08], "La4": [6.51, 5.68, 11.78], "La5": [8.99, 8.66, 8.97], "La6": [4.03, 3.6, 7.0], "La8": [7.63, 4.93, 3.77], "La9": [9.65, 1.56, 6.51], "La11": [9.23, 8.52, 0.78], "La13": [1.73, 1.68, 4.57], "La15": [1.05, 5.21, 5.24], "La17": [8.22, 1.87, 0.56], "La19": [9.36, 4.34, 9.37], "La20": [11.43, 0.36, 10.72], "O21": [3.67, 5.48, 2.55], "O22": [8.62, 4.39, 6.1], "O23": [4.44, 2.06, 8.86], "O24": [2.95, 3.99, 4.69], "O25": [10.13, 10.27, 3.38], "O27": [0.82, 4.84, 12.02], "O28": [10.86, 5.88, 10.29], "O34": [7.94, 0.1, 7.96], "O35": [0.85, 3.61, 2.76], "O41": [8.67, 6.3, 8.05], "O42": [8.06, 11.25, 5.61], "O45": [10.07, 7.7, 3.0], "O49": [8.52, 0.67, 2.74], "O50": [10.33, 10.92, 7.71], "O53": [1.16, 2.13, 0.44], "O58": [7.94, 4.08, 11.06], "O60": [6.69, 2.67, 5.62], "O62": [10.66, 6.03, 6.43], "O64": [10.17, -0.02, 0.91], "O65": [0.73, 6.85, 3.41], "O67": [7.34, 9.17, 7.1], "O69": [11.06, 1.14, 3.3], "O70": [8.88, 2.67, 4.0], "O71": [10.36, 3.14, 12.94], "O72": [5.38, 5.15, 4.55], "O74": [6.88, 3.85, 1.86], "O82": [3.41, 1.57, 6.04], "O84": [4.67, 3.04, 3.06], "O85": [7.57, 10.28, 10.3], "O86": [6.2, 4.76, 7.19], "O87": [11.31, 2.99, 5.14], "O89": [10.21, 5.03, 3.5], "O90": [1.16, 7.42, 11.79], "Si93": [0.45, 3.35, 1.17], "Si99": [7.25, 3.62, 6.79], "Si105": [0.04, 6.26, 11.72], "Si106": [10.88, 6.33, 2.76], "Pt110": [10.63, 3.04, 3.32]}}, {"charge": "0", "unpaired_electrons": 0, "carriers": "on or beside the defect", "lowest_of_the_charges_tried_at_fermi_levels": "above 1.40 eV and below 2.94 eV", "formation_energy_in_r2scan_ev": 8.32, "bonds_of_the_added_Pt": "O at 1.95, O at 1.95, O at 1.98, O at 2.03, O at 2.04, O at 2.10 Å", "other_minima": [{"uncorrected_energy_over_this_in_hse06_ev": 0.58, "unpaired_electrons": 0}], "unpaired_electrons_tried_in_either_method": [0, 2, 4], "starts": {"HSE06": 2, "r²SCAN": 16}, "largest_force_ev_per_angstrom": 0.018, "relaxed_positions_of_atoms_that_moved_over_0.15_angstrom": {"La2": [6.49, 0.89, 4.03], "La5": [9.1, 8.83, 8.89], "La6": [3.95, 3.61, 6.99], "La8": [7.68, 4.83, 3.83], "La9": [9.47, 1.89, 6.26], "La11": [9.23, 8.42, 0.76], "La13": [1.62, 1.68, 4.62], "La15": [1.04, 5.23, 5.2], "La17": [8.25, 1.88, 0.6], "La19": [9.31, 4.38, 9.38], "La20": [11.4, 0.34, 10.72], "O21": [3.69, 5.48, 2.56], "O22": [8.57, 4.45, 6.29], "O23": [4.41, 2.06, 8.84], "O24": [2.93, 3.99, 4.69], "O25": [10.16, 10.24, 3.37], "O26": [7.87, 2.9, 8.09], "O27": [0.88, 4.85, 12.1], "O28": [10.91, 5.78, 10.3], "O31": [0.83, 10.89, 6.01], "O33": [5.74, 11.31, 6.37], "O34": [8.02, 0.17, 7.94], "O35": [0.87, 3.52, 2.77], "O38": [7.63, 9.15, 2.26], "O41": [8.69, 6.44, 8.1], "O42": [8.13, 11.32, 5.6], "O43": [10.53, 9.4, 10.75], "O45": [10.11, 7.7, 3.02], "O49": [8.44, 0.45, 2.66], "O50": [10.47, 10.68, 8.02], "O51": [1.54, 3.8, 7.18], "O52": [1.68, 11.4, 3.44], "O53": [1.16, 2.13, 0.41], "O54": [10.77, 6.15, 1.12], "O59": [0.42, 1.42, 6.99], "O60": [6.73, 2.71, 5.71], "O62": [10.65, 6.04, 6.44], "O64": [10.25, 0.03, 0.93], "O67": [7.38, 9.25, 7.06], "O69": [10.95, 1.13, 3.37], "O70": [8.79, 2.79, 4.06], "O71": [10.37, 3.15, 12.93], "O72": [5.37, 5.11, 4.58], "O74": [6.82, 3.86, 1.87], "O76": [11.27, 7.92, 8.32], "O82": [3.34, 1.56, 6.04], "O84": [4.65, 3.02, 3.07], "O85": [7.6, 10.32, 10.26], "O86": [6.09, 4.83, 7.24], "O87": [11.26, 3.06, 5.14], "O89": [10.26, 5.05, 3.5], "O90": [1.19, 7.41, 11.75], "Si91": [8.99, 6.0, 6.6], "Si93": [0.47, 3.33, 1.19], "Si94": [0.25, 11.32, 7.48], "Si98": [7.18, 10.84, 6.85], "Si99": [7.16, 3.69, 6.91], "Si100": [7.91, 0.3, 9.57], "Si105": [0.08, 6.23, 11.72], "Pt110": [10.6, 3.05, 3.31]}}, {"charge": "−1", "unpaired_electrons": 1, "carriers": "on or beside the defect", "formation_energy_in_r2scan_ev": 10.59, "correction_included_in_hse06_ev": 0.01, "bonds_of_the_added_Pt": "O at 1.96, O at 2.00, O at 2.00, O at 2.02, O at 2.17 Å", "atoms_with_most_spin": [{"atom": "Pt110", "spin": 0.61}, {"atom": "O35", "spin": 0.22, "from_the_added_atom_angstrom": 2.2, "bonds": "Si at 1.62, Pt at 2.17, La at 2.72 Å"}], "other_minima": [{"uncorrected_energy_over_this_in_hse06_ev": 0.08, "unpaired_electrons": 1}], "unpaired_electrons_tried_in_either_method": [1, 3], "starts": {"HSE06": 3, "r²SCAN": 24}, "largest_force_ev_per_angstrom": 0.04, "relaxed_positions_of_atoms_that_moved_over_0.15_angstrom": {"La4": [6.37, 5.62, 11.76], "La8": [7.61, 4.88, 3.75], "La9": [9.77, 1.42, 6.5], "La11": [9.2, 8.24, 0.84], "La13": [1.7, 1.8, 4.42], "La15": [1.03, 5.3, 5.45], "O21": [3.66, 5.56, 2.61], "O24": [2.78, 4.06, 4.68], "O25": [10.14, 10.26, 3.44], "O27": [1.0, 4.95, 12.07], "O28": [10.81, 5.9, 10.4], "O35": [0.49, 3.38, 2.56], "O36": [10.86, 2.86, 8.05], "O38": [7.63, 9.12, 2.3], "O39": [1.23, 7.74, 6.54], "O40": [7.48, 6.58, 2.01], "O43": [10.36, 9.34, 10.8], "O44": [6.23, 7.8, 4.03], "O45": [10.15, 7.7, 3.04], "O46": [1.14, 2.09, 9.46], "O49": [8.3, 0.32, 2.84], "O51": [1.75, 3.86, 7.51], "O59": [0.81, 1.45, 6.96], "O61": [6.11, 1.57, 1.77], "O64": [10.32, 0.44, 1.3], "O65": [0.79, 6.84, 3.49], "O69": [10.55, 1.16, 3.96], "O70": [8.77, 3.24, 2.61], "O71": [10.63, 3.01, 11.73], "O73": [1.39, 10.77, 8.44], "O74": [6.34, 4.16, 1.99], "O84": [4.26, 2.98, 2.96], "O87": [11.68, 3.02, 5.23], "O89": [10.22, 5.16, 3.78], "Si92": [5.3, 2.95, 1.68], "Si93": [0.46, 3.34, 0.94], "Si97": [9.9, 0.15, 2.82], "Si103": [0.75, 2.72, 8.03], "Si105": [0.04, 6.26, 11.8], "Si106": [10.94, 6.3, 2.88], "Pt110": [10.37, 3.14, 3.73]}}, {"charge": "−2", "unpaired_electrons": 0, "carriers": "on or beside the defect", "lowest_of_the_charges_tried_at_fermi_levels": "above 2.94 eV and below 3.66 eV", "formation_energy_in_r2scan_ev": 12.81, "correction_included_in_hse06_ev": 0.16, "bonds_of_the_added_Pt": "O at 2.00, O at 2.01, O at 2.02, O at 2.03, La at 3.16 Å", "unpaired_electrons_tried_in_either_method": [0, 2], "starts": {"HSE06": 3, "r²SCAN": 28}, "largest_force_ev_per_angstrom": 0.013, "relaxed_positions_of_atoms_that_moved_over_0.15_angstrom": {"La2": [6.55, 0.92, 4.08], "La3": [3.61, 11.03, 6.76], "La4": [6.45, 5.63, 11.79], "La5": [9.03, 8.59, 9.09], "La6": [4.09, 3.54, 6.82], "La8": [7.58, 4.86, 3.86], "La9": [9.69, 1.94, 6.06], "La11": [9.23, 8.31, 0.88], "La13": [1.56, 1.73, 4.5], "La15": [1.01, 5.17, 5.42], "La17": [8.42, 1.96, 0.79], "O22": [8.58, 4.34, 6.25], "O25": [10.19, 10.14, 3.36], "O26": [7.92, 3.02, 8.28], "O27": [1.02, 4.96, 12.02], "O28": [10.88, 5.89, 10.33], "O31": [0.82, 10.77, 6.05], "O33": [5.9, 11.17, 6.31], "O34": [8.08, 0.22, 7.99], "O35": [0.39, 3.46, 2.48], "O40": [7.41, 6.55, 2.06], "O42": [8.34, 11.29, 5.7], "O43": [10.43, 9.24, 10.88], "O45": [10.07, 7.61, 3.09], "O46": [1.12, 2.17, 9.43], "O49": [8.36, 0.22, 2.76], "O50": [10.88, 10.6, 8.43], "O51": [1.75, 3.75, 7.41], "O52": [1.65, 11.33, 3.46], "O53": [1.53, 2.2, 0.41], "O54": [10.85, 6.16, 1.15], "O56": [3.5, 11.14, 1.59], "O57": [4.23, 11.07, 4.13], "O58": [7.94, 4.09, 11.25], "O59": [0.6, 1.33, 7.01], "O60": [6.54, 2.62, 5.99], "O62": [10.61, 6.01, 6.45], "O64": [10.29, 0.18, 1.1], "O65": [0.66, 6.7, 3.53], "O67": [7.54, 9.24, 7.16], "O69": [10.72, 1.09, 3.62], "O70": [8.43, 2.68, 4.08], "O71": [10.67, 2.95, 11.67], "O73": [1.8, 10.83, 8.4], "O76": [11.2, 7.85, 8.35], "O77": [10.52, 8.5, 5.84], "O82": [3.38, 1.55, 5.85], "O85": [7.56, 10.31, 10.27], "O86": [6.17, 4.89, 7.23], "O87": [11.6, 2.98, 5.32], "O89": [9.96, 4.99, 3.32], "O90": [1.19, 7.53, 11.7], "Si93": [0.49, 3.34, 0.86], "Si94": [0.47, 11.27, 7.57], "Si98": [7.34, 10.84, 6.91], "Si99": [7.19, 3.66, 7.04], "Si103": [0.68, 2.69, 7.97], "Si105": [0.13, 6.31, 11.7], "Si106": [10.85, 6.23, 2.79], "Pt110": [10.21, 2.98, 3.18]}}, {"charge": "−3", "unpaired_electrons": 1, "carriers": "on or beside the defect", "formation_energy_in_r2scan_ev": 15.92, "correction_included_in_hse06_ev": 0.31, "bonds_of_the_added_Pt": "O at 1.92, O at 1.92, La at 2.88 Å", "atoms_with_most_spin": [{"atom": "Pt110", "spin": 0.68}, {"atom": "O87", "spin": 0.19, "from_the_added_atom_angstrom": 1.9, "bonds": "Pt at 1.92, La at 2.46, La at 2.56, La at 2.57 Å"}, {"atom": "O70", "spin": 0.13, "from_the_added_atom_angstrom": 1.9, "bonds": "Pt at 1.92, La at 2.34, La at 2.37, La at 2.53 Å"}], "other_minima": [{"uncorrected_energy_over_this_in_hse06_ev": 0.49, "unpaired_electrons": 1}], "unpaired_electrons_tried_in_either_method": [1, 3], "starts": {"HSE06": 3, "r²SCAN": 27}, "largest_force_ev_per_angstrom": 0.018, "relaxed_positions_of_atoms_that_moved_over_0.15_angstrom": {"La2": [6.77, 0.91, 4.07], "La3": [3.57, 10.93, 6.66], "La4": [6.34, 5.79, 11.57], "La5": [9.04, 8.68, 8.79], "La6": [3.91, 3.51, 7.05], "La7": [2.82, 3.07, 10.55], "La8": [7.67, 4.89, 3.59], "La9": [9.84, 1.34, 6.73], "La10": [5.69, 6.76, 6.32], "La11": [8.94, 8.64, 0.59], "La12": [8.58, 9.14, 4.5], "La13": [1.61, 1.67, 4.51], "La14": [5.53, 9.01, 10.02], "La15": [0.68, 5.18, 4.41], "La17": [8.27, 2.33, 0.75], "La18": [0.49, 9.75, 3.62], "La19": [9.65, 4.21, 9.63], "La20": [11.39, 0.41, 11.33], "O21": [2.95, 5.65, 3.13], "O22": [8.09, 5.13, 6.0], "O23": [4.45, 2.12, 8.9], "O24": [2.69, 3.89, 4.9], "O25": [10.89, 11.49, 3.95], "O26": [8.43, 3.13, 7.67], "O27": [0.93, 5.25, 12.35], "O28": [11.13, 5.95, 10.18], "O29": [3.39, 9.56, 11.06], "O30": [4.69, 11.02, 8.98], "O31": [1.09, 10.85, 5.76], "O32": [3.72, 4.88, 9.35], "O33": [5.77, 11.69, 6.56], "O34": [8.05, 0.23, 8.25], "O35": [0.52, 3.6, 2.71], "O36": [10.93, 2.44, 8.52], "O38": [7.29, 9.11, 2.25], "O39": [1.3, 7.35, 6.29], "O40": [7.68, 6.58, 1.78], "O41": [8.9, 6.12, 8.37], "O42": [8.08, 10.97, 6.01], "O44": [6.78, 7.4, 4.11], "O45": [9.92, 8.12, 2.82], "O46": [1.21, 1.35, 9.68], "O47": [5.26, 7.37, 1.75], "O48": [3.47, 5.92, 6.64], "O49": [8.67, -0.24, 3.06], "O50": [10.52, 10.63, 7.5], "O51": [1.84, 3.4, 8.22], "O52": [2.12, 11.58, 3.26], "O53": [1.11, 2.45, 0.38], "O54": [10.54, 6.49, 0.91], "O55": [1.4, 10.92, 11.9], "O56": [3.92, 10.77, 1.52], "O57": [4.56, 10.93, 4.14], "O58": [7.8, 4.19, 10.96], "O59": [0.74, 1.25, 7.06], "O60": [6.88, 2.84, 5.49], "O61": [6.04, 1.64, 1.86], "O62": [10.58, 6.08, 6.29], "O64": [10.72, -1.2, 1.5], "O65": [0.56, 7.2, 3.01], "O66": [4.59, 3.41, 0.29], "O67": [6.78, 9.43, 7.83], "O68": [8.4, 7.66, 6.41], "O69": [10.27, 1.24, 1.51], "O70": [8.29, 2.68, 3.1], "O71": [10.38, 3.68, 12.03], "O72": [5.17, 5.07, 4.59], "O73": [1.57, 10.56, 8.21], "O74": [6.45, 4.17, 1.77], "O75": [4.1, 6.91, 10.97], "O76": [11.23, 8.02, 7.99], "O77": [10.89, 8.49, 5.33], "O79": [3.76, 8.46, 6.55], "O80": [7.48, 7.71, 10.68], "O82": [3.38, 1.47, 5.93], "O83": [9.08, 1.14, 10.56], "O84": [4.22, 3.25, 2.93], "O85": [7.55, 10.34, 10.59], "O86": [6.07, 4.55, 7.37], "O87": [11.39, 2.85, 5.36], "O89": [10.05, 5.5, 3.38], "O90": [1.09, 7.71, 11.78], "Si91": [9.02, 6.23, 6.8], "Si92": [5.26, 3.04, 1.69], "Si93": [0.27, 3.63, 1.11], "Si94": [0.42, 11.13, 7.22], "Si96": [6.65, 7.66, 2.49], "Si97": [10.17, 0.0, 2.51], "Si98": [6.98, 10.91, 7.22], "Si99": [7.32, 3.77, 6.72], "Si100": [7.89, 0.29, 9.9], "Si101": [11.41, 7.52, 6.49], "Si103": [0.79, 2.22, 8.41], "Si104": [2.77, 7.3, 7.03], "Si105": [0.04, 6.49, 11.72], "Si106": [10.65, 6.72, 2.54], "Si107": [3.42, 10.63, 3.06], "Si108": [3.82, 4.53, 3.89], "Si109": [3.01, 10.91, 11.84], "Pt110": [9.87, 2.69, 4.18]}}, {"charge": "−4", "unpaired_electrons": 0, "carriers": "on or beside the defect", "lowest_of_the_charges_tried_at_fermi_levels": "above 3.66 eV", "formation_energy_in_r2scan_ev": 18.59, "correction_included_in_hse06_ev": 0.92, "bonds_of_the_added_Pt": "O at 1.99, O at 2.02, La at 2.74 Å", "unpaired_electrons_tried_in_either_method": [0, 2], "starts": {"HSE06": 1, "r²SCAN": 24}, "largest_force_ev_per_angstrom": 0.027, "relaxed_positions_of_atoms_that_moved_over_0.15_angstrom": {"La2": [6.8, 0.92, 4.06], "La3": [3.57, 10.93, 6.65], "La4": [6.3, 5.77, 11.61], "La5": [9.09, 8.8, 8.73], "La6": [3.89, 3.49, 7.05], "La7": [2.81, 3.05, 10.56], "La8": [7.74, 4.77, 3.62], "La9": [9.84, 1.43, 6.66], "La10": [5.68, 6.73, 6.3], "La11": [8.93, 8.59, 0.58], "La12": [8.57, 9.13, 4.48], "La13": [1.56, 1.66, 4.52], "La14": [5.55, 8.99, 10.0], "La15": [0.59, 5.09, 4.46], "La17": [8.25, 2.3, 0.75], "La18": [0.49, 9.73, 3.62], "La19": [9.63, 4.22, 9.65], "La20": [11.37, 0.37, 11.33], "O21": [2.95, 5.62, 3.12], "O22": [8.04, 5.18, 6.04], "O23": [4.46, 2.12, 8.92], "O24": [2.67, 3.87, 4.91], "O25": [10.86, 11.45, 3.94], "O26": [8.42, 3.16, 7.69], "O27": [0.93, 5.22, 12.35], "O28": [11.16, 5.93, 10.17], "O29": [3.4, 9.55, 11.04], "O30": [4.67, 11.02, 8.97], "O31": [1.07, 10.83, 5.77], "O32": [3.7, 4.87, 9.36], "O33": [5.76, 11.72, 6.55], "O34": [8.06, 0.25, 8.22], "O35": [0.52, 3.55, 2.7], "O36": [10.92, 2.46, 8.52], "O38": [7.28, 9.05, 2.24], "O39": [1.29, 7.31, 6.29], "O40": [7.7, 6.53, 1.8], "O41": [8.88, 6.16, 8.41], "O42": [8.07, 10.97, 5.98], "O44": [6.78, 7.39, 4.13], "O45": [9.92, 8.1, 2.81], "O46": [1.19, 1.34, 9.68], "O47": [5.26, 7.3, 1.78], "O48": [3.46, 5.9, 6.65], "O49": [8.65, -0.28, 3.02], "O50": [10.5, 10.58, 7.51], "O51": [1.84, 3.38, 8.23], "O52": [2.1, 11.56, 3.25], "O53": [1.1, 2.43, 0.37], "O54": [10.55, 6.48, 0.9], "O55": [1.41, 10.9, 11.9], "O56": [3.92, 10.73, 1.52], "O57": [4.55, 10.93, 4.14], "O58": [7.79, 4.19, 10.97], "O59": [0.72, 1.22, 7.08], "O60": [6.85, 2.87, 5.51], "O61": [6.0, 1.61, 1.83], "O62": [10.55, 6.07, 6.31], "O64": [10.71, -1.22, 1.5], "O65": [0.58, 7.2, 3.0], "O66": [4.55, 3.41, 0.31], "O67": [6.77, 9.46, 7.82], "O68": [8.41, 7.7, 6.43], "O69": [10.26, 1.22, 1.48], "O70": [8.22, 2.61, 3.06], "O71": [10.37, 3.68, 12.03], "O72": [5.14, 5.04, 4.62], "O73": [1.56, 10.54, 8.22], "O74": [6.42, 4.15, 1.8], "O75": [4.11, 6.91, 10.97], "O76": [11.25, 8.01, 7.98], "O77": [10.89, 8.46, 5.32], "O79": [3.73, 8.45, 6.54], "O80": [7.41, 7.71, 10.75], "O82": [3.35, 1.45, 5.96], "O83": [9.08, 1.14, 10.54], "O84": [4.21, 3.21, 2.96], "O86": [6.03, 4.54, 7.41], "O87": [11.49, 2.82, 5.37], "O89": [10.07, 5.49, 3.37], "O90": [1.12, 7.68, 11.78], "Si91": [8.99, 6.25, 6.83], "Si92": [5.24, 3.02, 1.7], "Si93": [0.26, 3.61, 1.11], "Si94": [0.4, 11.1, 7.23], "Si96": [6.66, 7.59, 2.5], "Si97": [10.15, -0.01, 2.5], "Si98": [6.98, 10.93, 7.2], "Si99": [7.29, 3.79, 6.74], "Si100": [7.9, 0.29, 9.87], "Si101": [11.4, 7.5, 6.49], "Si103": [0.77, 2.21, 8.41], "Si104": [2.75, 7.28, 7.03], "Si105": [0.06, 6.46, 11.72], "Si106": [10.67, 6.71, 2.53], "Si107": [3.41, 10.61, 3.06], "Si108": [3.8, 4.5, 3.9], "Si109": [3.01, 10.89, 11.83], "Pt110": [9.83, 2.68, 4.22]}}]}